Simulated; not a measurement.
{"formula": "LiMg4Os2H13", "space_group": "P6_3/mmc", "property": "point defect", "of": {"defect": "Li on Mg's site", "site": ["Mg", "4f", "1/3", "2/3", 0.5525]}, "method": {"name": "HSE06 supercell at one k-point, with the atoms held where r²SCAN left them after a search in PBEsol, and corrected for its size", "program": "VASP 6.6.1, with our DFT code for the band gap and the permittivities, and pydefect 0.10.1 for the correction"}, "notes": ["Charges from +1 to −1 were calculated, in a supercell of 160 atoms whose images lie 9.4 Å apart. There, at one mean-value k-point, away from Γ, VASP relaxed eleven defect structures with PBEsol, and then, with r²SCAN, the best at each charge that the defect held. A relaxation stops, often at its first step in the second functional, once it is predicted to gain under 4 meV more in the first or 8 meV in the second, and that gain is counted. One that runs out of steps may have up to 50 meV left. The size correction (after Kumagai and Oba) uses a static permittivity of 8.5 to 18.9 by axis. Of two sites it is on the one that is lowest at a charge of −1, by 0.01 eV in PBEsol. Its other charges were started only there, and on another site its levels may differ.", "This Li has no valence electron left to give once the defect's charge is −1, so at +1 the further holes are on the host's atoms. Only the nearest neighbours are listed, so longer bonds may be left out.", "In such a compound of Os, HSE06's gap may be too wide as well as too narrow, and the levels' depths err with it.", "The remaining notes are on the crystal's structure and ground state.", "The gap in r²SCAN is typically 20 to 30% too narrow, by our tests.", "With spin–orbit coupling a gap in r²SCAN is usually too narrow, so it needn't be nearer the real one than the gap without."], "structure": {"cell": {"a": 4.696, "c": 18.359}, "sites": [["Li", "2c", "1/3", "2/3", 0.25], ["Mg", "4e", 0, 0, 0.1493], ["Mg", "4f", "1/3", "2/3", 0.5525], ["Os", "4f", "1/3", "2/3", 0.1046], ["H", "2b", 0, 0, 0.25], ["H", "12k", 0.1648, 0.3296, 0.0514], ["H", "12k", 0.4992, 0.9984, 0.1604]], "relaxed_in": "r²SCAN", "starting_structure": "a calculated one from the Materials Project"}, "values": {"host_band_gap_eV": 4.59, "stable_charges": [1, -1], "transition_levels": [{"charges": "+1/-1", "above_valence_band_eV": 1.34, "below_conduction_band_eV": 3.25}]}, "ground_state": {"method": "r²SCAN", "program": "our DFT code", "energy_above_hull_meV_per_atom": 0, "magnetic_order": "none"}, "notes_on_the_results": {"notes": ["VASP then ran HSE06 on four of the defect's structures and on the perfect cell, with the atoms held. Those are the states that were stable in r²SCAN or might become so, and the hybrid hasn't tested any other charge. The valence-band top is the perfect cell's highest level, moved by r²SCAN's step from its k-point to the true top, and the gap of 4.6 eV is HSE06's by our DFT code. These values leave out spin–orbit coupling, which narrows the ground state's gap by 0.13 eV.", "As the Fermi level rises through the gap, the defect's charge goes from +1 to −1. (+1/−1) lies 1.34 eV above the valence-band top and 3.25 eV below the conduction-band bottom. It takes more than one electron at once (negative U), and there the charge 0 lies 0.30 eV higher.", "Counting from the valence-band top, the study from r²SCAN's energies, in the same gap, has (+1/−1) at 1.42 eV.", "At a charge of −1, it has 12 H at 2.28 to 2.40 Å, where Mg had 12 H at 2.35 to 2.40 Å. At a charge of +1, it has 9 H at 2.01 to 2.37 Å, where Mg had 12 H at 2.35 to 2.40 Å (of which 3 H are now 2.86 to 3.03 Å away), and lies 0.4 Å off the site, and one H atom has moved 1.8 Å off its site."], "on_the_method": {"known_error": "This sort of defect wasn't checked systematically, but donors' levels deeper than 0.1 eV were 0.3 eV from measured ones on average, and anion vacancies' 0.5 eV."}}, "run_times": {"this_property": ["Our DFT code, HSE06 single point with band energies (40 atoms, 16 k-points, bands at 1 k-point): 35 s on 16 vCPUs (AMD EPYC).", "Our DFT code, r²SCAN single point with band energies (40 atoms, 72 k-points, bands at 4 k-points): 14 s on 4 vCPUs (AMD EPYC).", "Our DFT code, r²SCAN DFPT Γ-point phonons, permittivity and Born charges with their ground state (40 atoms, 50 k-points, further k-points of its own for the field's response): 68 s on 16 vCPUs (AMD EPYC).", "pydefect, finite-size charge corrections, 23 runs: 2 to 11 s each on 4 vCPUs (AMD EPYC), summing to 70 s.", "Its runs, timed or not, include those on the perfect crystal, and the semilocal search for the defect's structures."]}}